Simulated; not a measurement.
{"formula": "Ca3Pd7Cu2", "space_group": "R-3m", "property": "plasma frequency and Fermi velocity", "method": {"name": "r²SCAN", "program": "The DFT code and BoltzTraP2 26.3.1", "known_error": "In our tests on 28 metals, its plasma frequencies missed the measured ones by 13% in the median and were mostly too high, most of all in the magnets Fe and FeSn, at 1.7 and 2.6 times the measured."}, "notes": ["BoltzTraP2 interpolated the bands from 290 irreducible k-points. The sums over the Fermi surface are at 300 K, without spin–orbit coupling. The plasma frequency is Drude's, unscreened. All electrons are taken to have one mean free path λ, which isn't calculated. Correlations that make electrons heavier are left out."], "structure": {"cell": {"a": 5.381, "c": 25.535}, "sites": [["Ca", "3a", 0, 0, 0], ["Ca", "6c", 0, 0, 0.1397], ["Pd", "3b", 0, 0, 0.5], ["Pd", "18h", 0.1658, 0.8342, 0.2533], ["Cu", "6c", 0, 0, 0.3334]], "relaxed_in": "r²SCAN", "starting_structure": "a calculated one from the Alexandria database"}, "values": {"plasma_frequency_eV": 3.45, "rms_fermi_velocity_1e5_m_per_s": 4.81, "resistivity_times_mean_free_path_1e-16_ohm_m2": 21.0, "lowest_plasma_frequency_eV": 2.78, "highest_plasma_frequency_eV": 3.74, "resistivity_times_mean_free_path_along_best_axis_1e-16_ohm_m2": 18.0, "resistivity_times_mean_free_path_along_worst_axis_1e-16_ohm_m2": 31.7}, "ground_state": {"method": "r²SCAN", "program": "dft", "energy_above_hull_meV_per_atom": 10, "magnetic_order": "none"}, "notes_on_the_results": {"notes": ["The plasma frequency is 3.74 eV in the ab plane and 2.78 along c, with a root mean square of 3.45. On their own k-mesh, these sums have 0.35 states per eV and atom at the Fermi level.", "The resistivity times λ is 18.0 × 10⁻¹⁶ Ω m² in the ab plane and 31.7 along c, with a harmonic mean of 21.0."]}, "run_times": {"this_property": ["r²SCAN single point with band energies (12 atoms, 242 k-points, bands at 48 k-points): 21 s on 4 vCPUs (Intel Xeon).", "r²SCAN single point with band energies, 4 runs (12 atoms, 242 k-points): from 9 s (bands at 132 k-points) to 74 s (bands at 320 k-points) on 16 vCPUs, summing to 2.5 min.", "BoltzTraP2, band interpolation and Boltzmann transport, 3 runs (12 atoms): from 4 s (8 bands, 48 irreducible k-points) to 5 s (7 bands, 290 irreducible k-points) on 4 vCPUs (Intel Xeon), summing to 14 s.", "Together these used 42 vCPU-minutes."]}}